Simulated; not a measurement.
{"material": "amorphous Hf₂La₂O₇ on Si₃Ge", "family": "amorphous insulators on silicon, germanium and other cubic channels", "design": {"channel": "Si3Ge", "host": "Hf", "guest": "La", "share": 0.5, "nitrogen": 0}, "what": "one cell of amorphous Hf₂La₂O₇", "formula": "Hf18La18O63", "method": "Quenched from the melt with the learned potential PET-MAD, which also gave the vibrations, and relaxed with its cell in r²SCAN (our DFT code). The gap with vibrations is from one snapshot, so its difference from the gap at rest is noisy. A gap is at Γ. It passes over one filled level for every 20 anions, and up to as many empty ones that are spread over fewer than ten atoms. The optical permittivity is from r²SCAN in VASP.", "check_against_measurements": {"summary": "This method failed its check, against internal photoemission from one group on 12 channels and photoemission from seven groups on silicon. Between channels, a change in the insulator's conduction edge over the channel's valence edge was 0.68 eV off (root mean square), where 0.5 was allowed and predicting no change gives 0.70. A change of insulator was 0.69 eV off for electrons, against 0.64, and 0.87 for holes, against 0.92. Without silica, both were about twice as far off as predicting no change. Against internal photoemission, the conduction edges of insulators other than silica lay 0.5 eV too low on silicon, on average, and 0.5 eV too high on germanium. Barriers for holes were 0.7 eV too high on average, and Al₂O₃'s and HfO₂'s on silicon 0.9 to 2.3 eV too high. Nine of the alloy channels weren't compared, SiGe among them. The channel's gap, which the barrier for electrons subtracts, is unchecked, as are the density, the permittivity and the bonds.", "properties": {}}, "caveats": ["By our own rule, a cell is partly crystallised if its cations' strongest Bragg peak is over half a perfect crystal's. Glassy ones have 0.15 to 0.4 of it, and some lie between.", "The hybrid's gaps of these glasses can miss those of real films by about 2 eV either way. Silica's is 9.9 eV against a measured 8.9 (Afanas'ev and Stesmans, 2000)."], "quench_ps": 13.8, "partly_crystallised": false, "density_g_cm3": 7.399, "optical_permittivity_zz": 4.14, "gap_ev": {"r2scan": 4.279, "hse06": 5.334, "dielectric_dependent_pbe0": 6.002, "dielectric_dependent_pbe0_with_vibrations": 5.885}, "cations": {"Hf": {"anions_around": 6.0, "median_bond_angstrom": 2.093}, "La": {"anions_around": 6.944, "median_bond_angstrom": 2.468}}, "largest_force_left_ev_angstrom": 0.045, "structure_from_learned_potential": {"lattice_angstrom": [[11.434, 0.0, 0.0], [0.0, 11.434, 0.0], [0.0, 0.0, 11.434]], "sites_fractional": [["O", 0.5517, 0.6814, 0.2571], ["Hf", 0.0323, 0.0936, 0.8855], ["Hf", 0.2126, 0.7417, 0.2039], ["O", 0.6955, 0.4787, 0.3364], ["O", 0.7421, 0.935, 0.0244], ["O", 0.522, 0.2966, 0.335], ["O", 0.6973, 0.9067, 0.7712], ["Hf", 0.6569, 0.1566, 0.4935], ["O", 0.4755, 0.3654, 0.848], ["O", 0.6663, 0.9783, 0.5273], ["La", 0.9575, 0.6398, 0.6158], ["O", 0.8848, 0.0386, 0.8028], ["O", 0.9284, 0.0079, 0.5086], ["O", 0.1494, 0.0497, 0.4599], ["O", 0.3669, 0.9145, 0.861], ["Hf", 0.2958, 0.9817, 0.3555], ["O", 0.83, 0.6785, 0.0289], ["O", 0.8165, 0.6945, 0.756], ["La", 0.7729, 0.5473, 0.8719], ["O", 0.4043, 0.4755, 0.0472], ["O", 0.2152, 0.5794, 0.486], ["Hf", 0.8019, 0.9675, 0.6436], ["O", 0.8223, 0.2337, 0.4277], ["O", 0.6521, 0.1965, 0.1075], ["La", 0.6645, 0.7588, 0.1071], ["O", 0.3235, 0.412, 0.325], ["O", 0.1605, 0.644, 0.6836], ["O", 0.3014, 0.7802, 0.3508], ["La", 0.2188, 0.7525, 0.8564], ["La", 0.3154, 0.3042, 0.9635], ["Hf", 0.9979, 0.1618, 0.4295], ["La", 0.5805, 0.8479, 0.391], ["O", 0.4309, 0.4136, 0.5811], ["O", 0.187, 0.9323, 0.2265], ["O", 0.38, 0.9155, 0.4997], ["O", 0.4815, 0.1724, 0.5398], ["O", 0.6314, 0.0813, 0.3272], ["Hf", 0.4918, 0.531, 0.9074], ["O", 0.1693, 0.14, 0.9971], ["O", 0.14, 0.3907, 0.0302], ["O", 0.6467, 0.3171, 0.5979], ["La", 0.3709, 0.02, 0.6915], ["Hf", 0.2645, 0.7544, 0.5238], ["O", 0.5308, 0.1267, 0.7752], ["La", 0.5081, 0.4872, 0.2224], ["La", 0.3031, 0.9837, 0.0425], ["Hf", 0.1565, 0.2615, 0.6807], ["O", 0.3983, 0.6672, 0.5976], ["La", 0.9789, 0.5705, 0.1318], ["La", 0.975, 0.8787, 0.3244], ["O", 0.9451, 0.4883, 0.7493], ["Hf", 0.3744, 0.2948, 0.4452], ["O", 0.1332, 0.0807, 0.7195], ["O", 0.4084, 0.1663, 0.0802], ["La", 0.7843, 0.0562, 0.1853], ["La", 0.6908, 0.0894, 0.8859], ["O", 0.9807, 0.5223, 0.3495], ["O", 0.5845, 0.6812, 0.9323], ["O", 0.9705, 0.0808, 0.271], ["O", 0.0663, 0.3027, 0.3417], ["La", 0.5741, 0.75, 0.73], ["Hf", 0.8455, 0.4077, 0.3688], ["O", 0.9507, 0.8559, 0.6776], ["La", 0.8891, 0.8337, 0.8934], ["O", 0.4355, 0.977, 0.2378], ["Hf", 0.1584, 0.4645, 0.3687], ["O", 0.6447, 0.7242, 0.5411], ["La", 0.6201, 0.5223, 0.5321], ["Hf", 0.759, 0.3305, 0.0472], ["O", 0.3261, 0.2207, 0.7155], ["Hf", 0.2925, 0.5252, 0.6511], ["Hf", 0.0799, 0.9485, 0.604], ["Hf", 0.4965, 0.1515, 0.2308], ["O", 0.3387, 0.1549, 0.3368], ["O", 0.7557, 0.1337, 0.6464], ["O", 0.0678, 0.6187, 0.9361], ["O", 0.0381, 0.7567, 0.1836], ["Hf", 0.0594, 0.4519, 0.8818], ["O", 0.2249, 0.866, 0.6624], ["O", 0.177, 0.5703, 0.2272], ["La", 0.8449, 0.3138, 0.6831], ["O", 0.0109, 0.2462, 0.582], ["O", 0.0888, 0.807, 0.4837], ["O", 0.2887, 0.7731, 0.0568], ["O", 0.2028, 0.4154, 0.7699], ["Hf", 0.5033, 0.2811, 0.6992], ["O", 0.7684, 0.8643, 0.2748], ["O", 0.605, 0.5423, 0.7459], ["O", 0.9081, 0.4281, 0.9846], ["O", 0.038, 0.2682, 0.8189], ["O", 0.9124, 0.1474, 0.0205], ["O", 0.7422, 0.2928, 0.8745], ["O", 0.8281, 0.4741, 0.5381], ["La", 0.0484, 0.2418, 0.139], ["O", 0.6497, 0.4644, 0.045], ["O", 0.8626, 0.3457, 0.1956], ["O", 0.0782, 0.923, 0.9151], ["O", 0.3615, 0.5939, 0.8124], ["O", 0.2182, 0.3509, 0.5305]]}, "structure_after_r2scan": {"lattice_angstrom": [[11.285, -0.059, 0.298], [-0.059, 11.682, -0.079], [0.298, -0.079, 11.45]], "sites_fractional": [["O", 0.5607, 0.6813, 0.267], ["Hf", 0.0314, 0.094, 0.883], ["Hf", 0.2181, 0.7428, 0.2016], ["O", 0.6961, 0.4711, 0.3466], ["O", 0.7336, 0.941, 0.0253], ["O", 0.5192, 0.3003, 0.3185], ["O", 0.6906, 0.9085, 0.7759], ["Hf", 0.6615, 0.1539, 0.4976], ["O", 0.4657, 0.3751, 0.8379], ["O", 0.6673, 0.9806, 0.5313], ["La", 0.9509, 0.6392, 0.6241], ["O", 0.881, 0.0413, 0.8053], ["O", 0.9296, 0.0103, 0.5125], ["O", 0.1516, 0.0442, 0.4576], ["O", 0.3731, 0.9104, 0.8505], ["Hf", 0.3045, 0.9776, 0.3527], ["O", 0.8228, 0.6848, 0.0345], ["O", 0.811, 0.6929, 0.7696], ["La", 0.7647, 0.5454, 0.8886], ["O", 0.4067, 0.4725, 0.046], ["O", 0.2068, 0.5798, 0.4788], ["Hf", 0.799, 0.9733, 0.6472], ["O", 0.8284, 0.231, 0.4377], ["O", 0.6526, 0.185, 0.1024], ["La", 0.6521, 0.7696, 0.1094], ["O", 0.3242, 0.4097, 0.3184], ["O", 0.1569, 0.6477, 0.6775], ["O", 0.3042, 0.7811, 0.3472], ["La", 0.212, 0.7553, 0.8524], ["La", 0.3223, 0.2984, 0.9685], ["Hf", 0.0054, 0.1604, 0.4296], ["La", 0.5873, 0.8397, 0.4032], ["O", 0.4332, 0.4143, 0.575], ["O", 0.1949, 0.9298, 0.2259], ["O", 0.3854, 0.9144, 0.4952], ["O", 0.4831, 0.1776, 0.5353], ["O", 0.6345, 0.092, 0.3307], ["Hf", 0.4717, 0.538, 0.8968], ["O", 0.1715, 0.1351, 0.9909], ["O", 0.1427, 0.386, 0.0254], ["O", 0.6492, 0.3178, 0.5973], ["La", 0.3691, 0.0215, 0.6875], ["Hf", 0.2628, 0.7525, 0.5206], ["O", 0.5199, 0.1373, 0.7797], ["La", 0.515, 0.4876, 0.2188], ["La", 0.3039, 0.9834, 0.0393], ["Hf", 0.1562, 0.2639, 0.6798], ["O", 0.3976, 0.6617, 0.581], ["La", 0.9768, 0.5804, 0.1313], ["La", 0.9784, 0.884, 0.328], ["O", 0.9406, 0.4865, 0.7588], ["Hf", 0.3765, 0.2963, 0.4367], ["O", 0.1321, 0.081, 0.715], ["O", 0.4077, 0.1618, 0.081], ["La", 0.7882, 0.0556, 0.1858], ["La", 0.6798, 0.0962, 0.8878], ["O", 0.9798, 0.5092, 0.3318], ["O", 0.5759, 0.6729, 0.9438], ["O", 0.9762, 0.0805, 0.2719], ["O", 0.0755, 0.2986, 0.3421], ["La", 0.575, 0.7515, 0.7395], ["Hf", 0.8451, 0.3992, 0.3712], ["O", 0.9414, 0.8577, 0.6765], ["La", 0.8778, 0.8404, 0.8927], ["O", 0.4456, 0.9771, 0.2303], ["Hf", 0.1598, 0.4669, 0.3589], ["O", 0.6561, 0.7262, 0.5507], ["La", 0.6217, 0.5253, 0.5374], ["Hf", 0.7688, 0.3197, 0.0518], ["O", 0.3222, 0.2201, 0.7095], ["Hf", 0.2853, 0.5239, 0.6352], ["Hf", 0.0787, 0.9474, 0.6031], ["Hf", 0.5025, 0.1505, 0.226], ["O", 0.3433, 0.1504, 0.3424], ["O", 0.7489, 0.1346, 0.6567], ["O", 0.0736, 0.6125, 0.9382], ["O", 0.0426, 0.7572, 0.189], ["Hf", 0.0599, 0.4491, 0.8832], ["O", 0.2221, 0.8661, 0.6591], ["O", 0.1845, 0.5747, 0.2231], ["La", 0.8437, 0.3149, 0.6826], ["O", 0.0143, 0.2423, 0.583], ["O", 0.0869, 0.8069, 0.4838], ["O", 0.2921, 0.7752, 0.0496], ["O", 0.2014, 0.4193, 0.762], ["Hf", 0.4967, 0.2831, 0.6936], ["O", 0.7706, 0.8692, 0.2762], ["O", 0.6037, 0.5464, 0.751], ["O", 0.9091, 0.4298, 0.9956], ["O", 0.038, 0.2682, 0.8217], ["O", 0.9118, 0.153, 0.0209], ["O", 0.7455, 0.2931, 0.878], ["O", 0.8356, 0.4756, 0.539], ["La", 0.0501, 0.243, 0.1396], ["O", 0.6636, 0.451, 0.068], ["O", 0.8586, 0.3202, 0.2047], ["O", 0.0706, 0.9249, 0.911], ["O", 0.3528, 0.6038, 0.8024], ["O", 0.2196, 0.3598, 0.5312]]}, "run_times": ["r²SCAN and HSE06 on the channel's crystal in our DFT code (8 atoms): 120 s on 16 vCPUs (Intel Xeon).", "melt, quench and vibrations of the glass with PET-MAD, 6 runs (99 atoms): 818 to 2,254 s each on 4 vCPUs (AMD EPYC, Intel Xeon).", "r²SCAN relaxation of the glass in our DFT code, 6 runs (99 atoms): 129 to 934 s each on 16 vCPUs (AMD EPYC, Intel Xeon).", "levels of the glass in our DFT code, once with HSE06 and twice with dielectric-dependent PBE0, 6 runs (99 atoms): 466 to 1,230 s each on 16 vCPUs (AMD EPYC, Intel Xeon).", "melt and quench of the insulator on the channel with PET-MAD, 10 runs (214 atoms): 707 to 1,330 s each on 16 vCPUs (AMD EPYC, Intel Xeon).", "r²SCAN relaxation of the stack in our DFT code, 10 runs (214 atoms): 300 to 635 s each on 16 vCPUs (AMD EPYC, Intel Xeon)."]}